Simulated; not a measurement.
{"step": "CH2N* → HCN* + H*", "face": "PtSi(011)", "about": "Part of a network of reactions for the thermal atomic layer deposition of PtSi on itself. The slab was cut from the crystal at rev-vdW-DF2's lattice (a = 5.657, b = 3.626, c = 5.967 Å), and is 8.2 Å thick, with its lowest 50% of atoms held and Si outermost. In rev-vdW-DF2 it had the lowest surface energy of 37 endings of 9 low-index faces that aren't polar, each in its smallest cell, at chemical potentials midway between those of the film's equilibria with its two neighbouring solids. In rev-vdW-DF2's tests of this slab with Cl, CO and an adatom, a finer k-mesh than the energies' moved an energy of adsorption by up to 0.02 eV (1.4%), and more held layers by 0.11 eV (9.7%), where the percentages are of those energies' mean size.", "method": "Plane-wave PAW DFT in our DFT code. rev-vdW-DF2 made the structures and vibrations, from starts that learned potentials proposed, and r²SCAN+rVV10, optB88-vdW and RPBE are single points on those structures. optB88-vdW is close kin to rev-vdW-DF2, so their agreement shows little, and RPBE has no dispersion, so it binds large fragments too weakly. A star marks what is adsorbed. Each fragment is alone in its cell on a clean face, where a film that grows is crowded and rough. Energies are electronic, with no zero-point energy unless they say so. The slab is Pt48Si48, with its lowest 48 atoms held, in a cell of 1.58 nm² by 25 Å, with a dipole correction. Its k-mesh is 2×2 shifted for structures and 2×2 shifted for energies, which are extrapolated from a Gaussian smearing of 0.2 eV. Each energy had a search for lower electronic states. rev-vdW-DF2's also tested for a magnet, and the other methods have spin only where it found one. Wavenumbers are with the slab held still, so by the reduced mass the stretch of a bond to one of its atoms is too low, by up to about half where that atom is much the lighter. Reactants and products are each at their lowest found, and apart, from runs that aren't among those timed here. Atoms count as bonded within 1.22 times the sum of their covalent radii plus 0.1 Å, and hollows of different stacking aren't told apart.", "search": "The learned potential PET-MAD began 18 scans and 40 guesses with the bonds half made, and refined the lowest, which it also tried at 24 other places. Another learned potential climbed from 32 copies of the lowest tops. DFT tried 2 of the lowest paths, and a lower one may exist. Moves between sites and conformers are taken to be faster than the step. One calculator jumped between all these structures, which is the likely cause of any warning on its trajectory's energy.", "known_errors": ["Against 15 barriers of small molecules on Ru, Rh, Ir and NiAl, derived from measurements (three are those of functionals that match molecular beams, one of them RPBE), the mean absolute error was 0.41 eV (46% of the mean size) in rev-vdW-DF2, 0.50 (55%) in r²SCAN+rVV10, 0.35 (39%) in optB88-vdW and 0.16 (18%) in RPBE. On average rev-vdW-DF2 put the 7 from the gas 0.56 eV (77%) too low, the 5 splittings on the surface 0.29 eV (31%) too low and the 3 recombinations 0.28 eV (22%) too high. In rev-vdW-DF2, 29 differences between them of over 0.2 eV (0.87 on average) were 58% off, and 86% had the right sign. So rev-vdW-DF2 missed our pass mark (0.2 eV and 25%, with differences under 50% off and 85% right in sign). RPBE met it. Trends between faces are barely tested. No measured case had a halogen, a precursor or a large ligand, or was on Mo or a silicide.", "A random 162 steps were searched again on PET-MAD alone, about three times as hard and from another seed. In rev-vdW-DF2 its top was over 0.1 eV lower (about 14% of a typical barrier) in 24, and that much higher in 11. Only 10 of the lower ones were converged saddles that lead to the products, and those were at most 0.5 eV lower.", "As a test of the program alone, VASP made r²SCAN+rVV10 single points on the same structures for 1099 steps of smaller fragments without spin. Its barriers differed from our DFT code's by a mean 0.004 eV (0.6% of their mean size), and by at most 0.03."], "outcome": "The top is a saddle that was converged on DFT's forces, with a negative curvature along its mode. DFT relaxations from its two sides gave the structures before and after it. Those could stop at 0.05 eV/Å, so either may be a shelf and no true minimum.", "top_above_the_reactants_eV": {"rev-vdW-DF2": 1.08, "r²SCAN+rVV10": 1.09, "optB88-vdW": 1.12, "RPBE": 1.12, "range": "0.04 eV, 4% of their mean size (0.04 eV without RPBE)"}, "reaction_energy_eV": {"rev-vdW-DF2": 0.12, "r²SCAN+rVV10": 0.0, "optB88-vdW": 0.15, "RPBE": 0.12, "range": "0.15 eV, of values near zero (0.15 eV without RPBE)", "signs": "too near zero to tell"}, "rates": {"about": "By transition-state theory, at kT/h over the highest in free energy of the top and the two sides, with no tunnelling, diffusion or count of equivalent paths. Where two fragments meet, a constant is per site, and is to be multiplied by both coverages. The adsorbate's atoms vibrate harmonically on a rigid slab, with imaginary modes and those under 50 cm⁻¹ raised to that, which understates the entropy of what is loosely bound.", "°C": [200, 300, 400], "forward": {"rev-vdW-DF2_zero_point_change_to_the_top_eV": -0.17, "rev-vdW-DF2_prefactor_over_the_top_at_300_°C_per_s": "3.0e+12", "log10_rate_constant_per_s": {"rev-vdW-DF2": [2.7, 4.5, 5.7], "r²SCAN+rVV10": [2.6, 4.4, 5.7], "optB88-vdW": [2.3, 4.2, 5.5], "RPBE": [2.3, 4.2, 5.5], "range": [0.4, 0.3, 0.2], "range_without_RPBE": [0.4, 0.3, 0.2]}}, "backward": {"rev-vdW-DF2_zero_point_change_to_the_top_eV": -0.09, "rev-vdW-DF2_prefactor_over_the_top_at_300_°C_per_s": "3.0e+13", "log10_rate_constant_per_s": {"rev-vdW-DF2": [4.1, 5.8, 7.1], "r²SCAN+rVV10": [2.8, 4.7, 6.1], "optB88-vdW": [4.0, 5.8, 7.0], "RPBE": [3.7, 5.5, 6.8], "range": [1.3, 1.1, 1.0], "range_without_RPBE": [1.3, 1.1, 1.0]}}}, "in_rev-vdW-DF2": {"apart": {"CH2N*": "N to 1 Si", "HCN*": "C to 1 Si; N to 1 Si", "H*": "H to 1 Si"}, "along_the_path": {"before": {"eV_against_the_top_on_the_structures_mesh": -1.06, "parting_C1–H2_Å": 1.11, "bonded": "N to 1 Si"}, "top": {"eV_against_the_top_on_the_structures_mesh": 0.0, "parting_C1–H2_Å": 1.91, "bonded": "H to 1 Si; N to 1 Si"}, "after": {"eV_against_the_top_on_the_structures_mesh": -0.34, "parting_C1–H2_Å": 4.11, "bonded": "H to 1 Si; N to 1 Si"}}, "at_the_top": {"bonds_to_the_slab_Å": {"H2–Si(s)": [1.58], "N4–Si(s)": [1.84]}, "own_bonds_Å": {"C1–H3": 1.08, "C1–N4": 1.19}, "bader_charge_e": -0.86, "bader_charges_e": {"C1": 0.89, "H2": -0.51, "H3": 0.21, "N4": -1.45}, "work_function_eV": {"clean": 5.07, "with_it": 4.37}, "largest_move_of_a_slab_atom_Å": 0.16, "wavenumbers_cm-1": "473i 83 174 268 340 440 511 685 739 1540 1884 3205", "structure_Å": "C1 0.00 0.00 2.37; H2 -1.31 -1.05 1.44; H3 -0.24 -0.30 3.38; N4 0.69 0.62 1.62; Si(s) -1.48 -1.47 -0.07; Si(s) 0.92 1.02 -0.16"}}, "run_times": ["a search for a fragment's poses with the learned potential PET-MAD (100 atoms): 424 s on 16 vCPUs (Intel Xeon).", "a search for a step's saddles with the learned potential PET-MAD (100 atoms): 908 s on 16 vCPUs (AMD EPYC).", "rev-vdW-DF2 search for a saddle and its ends in our DFT code, with the learned potential PET-MAD choosing the steps (100 atoms): 983 s on 16 vCPUs (AMD EPYC).", "rev-vdW-DF2 relaxation of a slab in our DFT code (96 atoms): 43 s on 16 vCPUs (AMD EPYC).", "rev-vdW-DF2 single point on a slab in our DFT code, with a search for lower electronic states, 3 runs (96 to 100 atoms): 25 to 438 s each on 16 vCPUs (AMD EPYC, Intel Xeon).", "r²SCAN+rVV10 single point on a slab in our DFT code, with a search for lower electronic states, 2 runs (96 to 100 atoms): 137 to 225 s each on 16 vCPUs (AMD EPYC, Intel Xeon).", "optB88-vdW single point on a slab in our DFT code, with a search for lower electronic states, 2 runs (96 to 100 atoms): 42 to 201 s each on 16 vCPUs (AMD EPYC, Intel Xeon).", "RPBE single point on a slab in our DFT code, with a search for lower electronic states, 2 runs (96 to 100 atoms): 25 to 115 s each on 16 vCPUs (AMD EPYC, Intel Xeon).", "searches for saddles and their ends with a learned potential, and not DFT (100 atoms): 13 s on one shared H100.", "rev-vdW-DF2 force constants of an adsorbate by finite differences in our DFT code (100 atoms): 1,087 s on 16 vCPUs (Intel Xeon)."]}